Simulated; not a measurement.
{"formula": "DyHg2", "space_group": "P6/mmm", "property": "orbital make-up of the electronic states", "method": {"name": "r²SCAN, with Löwdin's projections of the states", "program": "our DFT code", "known_error": "In our tests on 61 crystals, our DFT code and VASP agreed within 0.05 eV on a centre and 1 point on a share nine times in ten, but another choice of orbitals often changes a share by 10 to 60% of itself, and typically moves a centre by 0.1 eV, or by 0.3 for an early metal's d and 0.7 for a metal's p."}, "notes": ["Our DFT code projects the states on free atoms' orbitals, made orthogonal by Löwdin's method, and our own script averages over energy, so counts and shares are approximate.", "A shell's centre is the mean energy of the middle 80% of its filled states, over all its element's atoms, and its marks are the means around their 10% and 90% points. Its count includes its share of the bonds, so a formally empty shell has one too.", "Energies are from the Fermi level, and states are counted down to −17 eV. A shell may have gaps between its marks, so its centre is a mean and needn't be a level. Weight in a distant band can pull a mark far out, and the centre too.", "Densities of states are of both spins, and are converged to about 5%, except beside narrow peaks and in dips. Those at the Fermi level are averaged over about 0.1 eV, so beside a steep edge they take in its tail.", "The rest of the states lies in shells that aren't named, such as most elements' outer s, or in no orbital, as between the atoms. Most metals' empty p shells aren't projected on, so their neighbours' counts and shares take in part of that weight.", "The d shell of Dy is wide enough to take in part of the neighbours' states, so its weight in the filled states and at the Fermi level can be too high.", "These states are calculated without spin–orbit coupling, which would split Hg 5d.", "The remaining notes are on the crystal's structure and ground state.", "Dy is calculated as trivalent, with its 4f electrons held in the core, so their moment and levels are left out. Its PAW file is pslibrary's, regenerated with an added f projector that was set by agreement with VASP.", "The ground state's values with spin–orbit coupling are our DFT code's without it, plus the changes that VASP finds in r²SCAN, since our DFT code can't add it with our PAW files that hold 4f electrons in the core."], "caution": "The crystal's structure or ground state is in some doubt; see the notes after the results.", "values": {"filled_shells": {"Dy 5d": {"electrons_per_atom": 2.5, "centre_eV": -2.34, "lower_mark_eV": -7.3, "upper_mark_eV": -0.3}, "Hg 5d": {"electrons_per_atom": 9.9, "centre_eV": -7.91, "lower_mark_eV": -8.8, "upper_mark_eV": -6.9}}, "states_at_the_fermi_level_per_eV_per_atom": 0.51, "mean_states_per_eV_per_atom_in_ranges_from_the_fermi_level": {"−1.5 to 0 eV": 0.53, "−0.3 to 0 eV": 0.48, "0 to 0.3 eV": 0.64, "0 to 1.5 eV": 0.5}, "shares_at_the_fermi_level_percent": {"Dy 5d": 67, "Hg 5d": 3, "the rest": 29}, "states_at_the_fermi_level_per_eV_per_atom_of_its_element": {"Dy 5d": 1.04, "Hg 5d": 0.025}}, "structure": {"cell": {"a": 4.861, "c": 3.455}, "sites": [["Dy", "1a", 0, 0, 0], ["Hg", "2d", "1/3", "2/3", 0.5]], "relaxed_in": "r²SCAN", "starting_structure": "a measured one from the Crystallography Open Database"}, "ground_state": {"method": "r²SCAN", "program": "our DFT code", "energy_above_hull_meV_per_atom": 13, "magnetic_order_without_4f_moments": "ferromagnetic"}, "notes_on_the_results": {"notes": ["Within 1.5 eV of the Fermi level the density of states, per eV and atom and averaged over about 0.1 eV, is highest (0.69) at −1.35 eV. It stays above half of that from −1.68 to +1.38 eV, which reaches beyond those 1.5 eV. Within 1.5 eV of the Fermi level it is lowest (0.31) at the upper end of that range.", "The remaining notes are on the crystal's structure and ground state.", "Learned potentials relaxed some other structures of this formula and put them higher, and DFT didn't calculate them, so one may still be lower.", "DFT often gives a metal weak moments, outside its 4f shells, that the real one lacks, so this one's may not be real."]}, "run_times": {"this_property": ["Our DFT code, r²SCAN single point with density of states (3 atoms, 810 k-points, 4,864-point k-mesh for the density of states, spin-polarised): 69 s on 4 vCPUs (Intel Xeon)."]}}